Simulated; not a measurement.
{"material": "amorphous Ta₀.₉Al₀.₁O₂.₀₆N₀.₂₃ on GaN", "family": "amorphous insulators on GaN and silicon carbide", "design": {"channel": "GaN", "host": "Ta", "guest": "Al", "share": 0.1, "nitrogen": 0.1}, "what": "one periodic stack of amorphous Ta₀.₉Al₀.₁O₂.₀₆N₀.₂₃ and GaN(0001), with two interfaces", "formula": "Al3Ga120Ta29H18N128O74", "method": "Quenched from the melt with the learned potential PET-MAD, and partly relaxed in r²SCAN with the channel's inner planes held. The barriers use this stack's line-up, HSE06 edges for the channel, and dielectric-dependent PBE0 edges for the vibrating glass. The channel is two mirrored halves, whose backs are capped with hydrogen and face each other across a gap.", "check_against_measurements": {"summary": "Barriers for holes were compared with 18 photoemission values from three groups, mostly of simple oxides on GaN. A change of insulator within one group's values was 0.63 eV off, against 1.03 eV for predicting no change, but among the metal oxides alone it was hardly better than predicting no change. Barriers for electrons failed the same check (1.6 eV off, no better than no change), and oxynitrides, the interface's own dipole and the other properties are unchecked.", "properties": {"barrier for holes": {"bar": "missed, with an error in a change of 0.63 eV, where 0.5 was allowed and predicting no change gives 1.03", "least_change_taken_as_resolved": "0.65 eV"}}, "failed": {"barrier for electrons": "an error in a change of 1.63 eV, against a bar of 0.50 and 1.60 for predicting no change"}}, "known_limit": "Against 12 measured cases on GaN and SiC, ten of this method's conduction edges were within about 0.8 eV, as often high as low. MgO's was about 3 eV too low, and that of an oxide of Al and Ti 1.5 eV too high. So a change in the barrier for electrons between insulators was no better than predicting none.", "caveats": ["By our own rule, a cell is partly crystallised if its cations' strongest Bragg peak is over half a perfect crystal's. Glassy ones have 0.15 to 0.4 of it, and some lie between.", "The hybrid's gaps of these glasses can miss those of real films by about 2 eV either way. Silica's is 9.9 eV against a measured 8.9 (Afanas'ev and Stesmans, 2000), and MgO's barriers on GaN are 2.3 eV for holes and 0.1 for electrons, against a measured 1.2 and 2.8 (Supardan and colleagues, 2019)."], "against_photoemission": "This very pair wasn't compared. In the check's Ta₂O₅ on GaN, the insulator's conduction edge over the channel's valence edge is 0.78 eV above one group's measured value, and the barrier for holes is 0.44 eV above one group's measured value. Nitrogen moves the valence edge, and this design may miss by another amount.", "quench_ps": 13.8, "partly_crystallised": false, "strongest_bragg_peak_of_the_cations": 0.238, "barriers_ev": {"electrons": 1.088, "holes": 0.722}, "r2scan_gap_at_one_k_point_ev": 1.367, "largest_force_left_ev_angstrom": 0.1, "structure_from_learned_potential": {"lattice_angstrom": [[9.567, 5.524, 0.0], [-9.567, 5.524, 0.0], [0.0, 0.0, 46.402]], "sites_fractional": [["Ga", 0.9991, 0.4997, 0.6078], ["Ga", 0.1624, 0.8324, 0.6056], ["Ga", 0.0058, 0.0036, 0.6062], ["Ga", 0.1656, 0.3386, 0.6032], ["Ga", 0.3366, 0.6623, 0.6034], ["Ga", 0.3313, 0.1661, 0.6035], ["Ga", 0.4978, 0.4943, 0.6021], ["Ga", 0.6655, 0.8324, 0.5977], ["Ga", 0.4936, 0.9965, 0.6039], ["Ga", 0.6645, 0.3289, 0.6048], ["Ga", 0.8318, 0.6705, 0.6047], ["Ga", 0.8302, 0.1653, 0.6052], ["N", 0.1694, 0.6677, 0.5924], ["N", 0.3277, 0.9972, 0.5907], ["N", 0.1654, 0.1704, 0.5907], ["N", 0.3351, 0.4991, 0.5885], ["N", 0.4994, 0.8333, 0.5894], ["N", 0.5001, 0.3293, 0.5901], ["N", 0.6632, 0.6639, 0.5901], ["N", 0.8361, 0.9996, 0.5919], ["N", 0.6636, 0.1624, 0.5901], ["N", 0.8306, 0.5012, 0.5925], ["N", 0.999, 0.8351, 0.5905], ["N", 0.9945, 0.3322, 0.5913], ["Ga", 0.1664, 0.6667, 0.5496], ["Ga", 0.3321, 0.9992, 0.5487], ["Ga", 0.1664, 0.1672, 0.5488], ["Ga", 0.3334, 0.4999, 0.5476], ["Ga", 0.4985, 0.8334, 0.5475], ["Ga", 0.5003, 0.332, 0.5483], ["Ga", 0.6666, 0.665, 0.5476], ["Ga", 0.836, 0.0021, 0.5485], ["Ga", 0.6664, 0.1662, 0.5486], ["Ga", 0.8334, 0.4999, 0.5497], ["Ga", 0.0004, 0.834, 0.5488], ["Ga", 0.9991, 0.3338, 0.5491], ["N", 0.0, 0.5, 0.5349], ["N", 0.1667, 0.8333, 0.5349], ["N", 0.0, 0.0, 0.5349], ["N", 0.1667, 0.3333, 0.5349], ["N", 0.3333, 0.6667, 0.5349], ["N", 0.3333, 0.1667, 0.5349], ["N", 0.5, 0.5, 0.5349], ["N", 0.6667, 0.8333, 0.5349], ["N", 0.5, 0.0, 0.5349], ["N", 0.6667, 0.3333, 0.5349], ["N", 0.8333, 0.6667, 0.5349], ["N", 0.8333, 0.1667, 0.5349], ["Ga", 0.0, 0.5, 0.4927], ["Ga", 0.1667, 0.8333, 0.4927], ["Ga", 0.0, 0.0, 0.4927], ["Ga", 0.1667, 0.3333, 0.4927], ["Ga", 0.3333, 0.6667, 0.4927], ["Ga", 0.3333, 0.1667, 0.4927], ["Ga", 0.5, 0.5, 0.4927], ["Ga", 0.6667, 0.8333, 0.4927], ["Ga", 0.5, 0.0, 0.4927], ["Ga", 0.6667, 0.3333, 0.4927], ["Ga", 0.8333, 0.6667, 0.4927], ["Ga", 0.8333, 0.1667, 0.4927], ["N", 0.1667, 0.6667, 0.4789], ["N", 0.3333, 1.0, 0.4789], ["N", 0.1667, 0.1667, 0.4789], ["N", 0.3333, 0.5, 0.4789], ["N", 0.5, 0.8333, 0.4789], ["N", 0.5, 0.3333, 0.4789], ["N", 0.6667, 0.6667, 0.4789], ["N", 0.8333, 1.0, 0.4789], ["N", 0.6667, 0.1667, 0.4789], ["N", 0.8333, 0.5, 0.4789], ["N", 0.0, 0.8333, 0.4789], ["N", 1.0, 0.3333, 0.4789], ["Ga", 0.1667, 0.6667, 0.4368], ["Ga", 0.3333, 1.0, 0.4368], ["Ga", 0.1667, 0.1667, 0.4368], ["Ga", 0.3333, 0.5, 0.4368], ["Ga", 0.5, 0.8333, 0.4368], ["Ga", 0.5, 0.3333, 0.4368], ["Ga", 0.6667, 0.6667, 0.4368], ["Ga", 0.8333, 1.0, 0.4368], ["Ga", 0.6667, 0.1667, 0.4368], ["Ga", 0.8333, 0.5, 0.4368], ["Ga", 0.0, 0.8333, 0.4368], ["Ga", 1.0, 0.3333, 0.4368], ["N", 0.0, 0.5, 0.423], ["N", 0.1667, 0.8333, 0.423], ["N", 0.0, 0.0, 0.423], ["N", 0.1667, 0.3333, 0.423], ["N", 0.3333, 0.6667, 0.423], ["N", 0.3333, 0.1667, 0.423], ["N", 0.5, 0.5, 0.423], ["N", 0.6667, 0.8333, 0.423], ["N", 0.5, 0.0, 0.423], ["N", 0.6667, 0.3333, 0.423], ["N", 0.8333, 0.6667, 0.423], ["N", 0.8333, 0.1667, 0.423], ["Ga", 0.0, 0.5, 0.3808], ["Ga", 0.1667, 0.8333, 0.3808], ["Ga", 0.0, 0.0, 0.3808], ["Ga", 0.1667, 0.3333, 0.3808], ["Ga", 0.3333, 0.6667, 0.3808], ["Ga", 0.3333, 0.1667, 0.3808], ["Ga", 0.5, 0.5, 0.3808], ["Ga", 0.6667, 0.8333, 0.3808], ["Ga", 0.5, 0.0, 0.3808], ["Ga", 0.6667, 0.3333, 0.3808], ["Ga", 0.8333, 0.6667, 0.3808], ["Ga", 0.8333, 0.1667, 0.3808], ["N", 0.1667, 0.6667, 0.367], ["N", 0.3333, 1.0, 0.367], ["N", 0.1667, 0.1667, 0.367], ["N", 0.3333, 0.5, 0.367], ["N", 0.5, 0.8333, 0.367], ["N", 0.5, 0.3333, 0.367], ["N", 0.6667, 0.6667, 0.367], ["N", 0.8333, 1.0, 0.367], ["N", 0.6667, 0.1667, 0.367], ["N", 0.8333, 0.5, 0.367], ["N", 0.0, 0.8333, 0.367], ["N", 1.0, 0.3333, 0.367], ["H", 0.3333, 1.0, 0.345], ["H", 0.1667, 0.1667, 0.345], ["H", 0.3333, 0.5, 0.345], ["H", 0.5, 0.8333, 0.345], ["H", 0.6667, 0.6667, 0.345], ["H", 0.6667, 0.1667, 0.345], ["H", 0.8333, 0.5, 0.345], ["H", 0.0, 0.8333, 0.345], ["H", 1.0, 0.3333, 0.345], ["Ga", 0.9956, 0.4997, 0.0029], ["Ga", 0.1655, 0.8334, 0.0032], ["Ga", 0.9936, 0.9964, 0.9972], ["Ga", 0.1624, 0.3305, 0.0005], ["Ga", 0.3301, 0.663, 0.0043], ["Ga", 0.3274, 0.1622, 0.0007], ["Ga", 0.4988, 0.5017, 0.001], ["Ga", 0.6625, 0.8321, 0.0002], ["Ga", 0.4987, 0.0004, 0.9988], ["Ga", 0.6695, 0.3336, 0.9981], ["Ga", 0.8294, 0.6649, 0.997], ["Ga", 0.8358, 0.1645, 0.9965], ["N", 0.1633, 0.6656, 0.0159], ["N", 0.3342, 0.9999, 0.015], ["N", 0.1599, 0.1631, 0.0131], ["N", 0.3294, 0.4941, 0.0154], ["N", 0.4964, 0.8342, 0.014], ["N", 0.499, 0.3311, 0.0119], ["N", 0.6659, 0.6651, 0.014], ["N", 0.8315, 1.0, 0.0136], ["N", 0.6688, 0.1659, 0.0116], ["N", 0.8289, 0.5011, 0.0143], ["N", 0.9955, 0.8318, 0.0127], ["N", 0.9977, 0.3325, 0.0134], ["Ga", 0.166, 0.6665, 0.0572], ["Ga", 0.3344, 0.0002, 0.0564], ["Ga", 0.165, 0.1654, 0.0555], ["Ga", 0.3328, 0.4983, 0.0568], ["Ga", 0.5007, 0.8347, 0.0561], ["Ga", 0.5005, 0.333, 0.0551], ["Ga", 0.6674, 0.6668, 0.0557], ["Ga", 0.8338, 0.0008, 0.0552], ["Ga", 0.6679, 0.1668, 0.0546], ["Ga", 0.832, 0.5008, 0.0558], ["Ga", 0.998, 0.8331, 0.0552], ["Ga", 0.9993, 0.3323, 0.0557], ["N", 0.0, 0.5, 0.0698], ["N", 0.1667, 0.8333, 0.0698], ["N", 0.0, 0.0, 0.0698], ["N", 0.1667, 0.3333, 0.0698], ["N", 0.3333, 0.6667, 0.0698], ["N", 0.3333, 0.1667, 0.0698], ["N", 0.5, 0.5, 0.0698], ["N", 0.6667, 0.8333, 0.0698], ["N", 0.5, 0.0, 0.0698], ["N", 0.6667, 0.3333, 0.0698], ["N", 0.8333, 0.6667, 0.0698], ["N", 0.8333, 0.1667, 0.0698], ["Ga", 0.0, 0.5, 0.1119], ["Ga", 0.1667, 0.8333, 0.1119], ["Ga", 0.0, 0.0, 0.1119], ["Ga", 0.1667, 0.3333, 0.1119], ["Ga", 0.3333, 0.6667, 0.1119], ["Ga", 0.3333, 0.1667, 0.1119], ["Ga", 0.5, 0.5, 0.1119], ["Ga", 0.6667, 0.8333, 0.1119], ["Ga", 0.5, 0.0, 0.1119], ["Ga", 0.6667, 0.3333, 0.1119], ["Ga", 0.8333, 0.6667, 0.1119], ["Ga", 0.8333, 0.1667, 0.1119], ["N", 0.1667, 0.6667, 0.1257], ["N", 0.3333, 1.0, 0.1257], ["N", 0.1667, 0.1667, 0.1257], ["N", 0.3333, 0.5, 0.1257], ["N", 0.5, 0.8333, 0.1257], ["N", 0.5, 0.3333, 0.1257], ["N", 0.6667, 0.6667, 0.1257], ["N", 0.8333, 1.0, 0.1257], ["N", 0.6667, 0.1667, 0.1257], ["N", 0.8333, 0.5, 0.1257], ["N", 0.0, 0.8333, 0.1257], ["N", 1.0, 0.3333, 0.1257], ["Ga", 0.1667, 0.6667, 0.1679], ["Ga", 0.3333, 1.0, 0.1679], ["Ga", 0.1667, 0.1667, 0.1679], ["Ga", 0.3333, 0.5, 0.1679], ["Ga", 0.5, 0.8333, 0.1679], ["Ga", 0.5, 0.3333, 0.1679], ["Ga", 0.6667, 0.6667, 0.1679], ["Ga", 0.8333, 1.0, 0.1679], ["Ga", 0.6667, 0.1667, 0.1679], ["Ga", 0.8333, 0.5, 0.1679], ["Ga", 0.0, 0.8333, 0.1679], ["Ga", 1.0, 0.3333, 0.1679], ["N", 0.0, 0.5, 0.1817], ["N", 0.1667, 0.8333, 0.1817], ["N", 0.0, 0.0, 0.1817], ["N", 0.1667, 0.3333, 0.1817], ["N", 0.3333, 0.6667, 0.1817], ["N", 0.3333, 0.1667, 0.1817], ["N", 0.5, 0.5, 0.1817], ["N", 0.6667, 0.8333, 0.1817], ["N", 0.5, 0.0, 0.1817], ["N", 0.6667, 0.3333, 0.1817], ["N", 0.8333, 0.6667, 0.1817], ["N", 0.8333, 0.1667, 0.1817], ["Ga", 0.0, 0.5, 0.2239], ["Ga", 0.1667, 0.8333, 0.2239], ["Ga", 0.0, 0.0, 0.2239], ["Ga", 0.1667, 0.3333, 0.2239], ["Ga", 0.3333, 0.6667, 0.2239], ["Ga", 0.3333, 0.1667, 0.2239], ["Ga", 0.5, 0.5, 0.2239], ["Ga", 0.6667, 0.8333, 0.2239], ["Ga", 0.5, 0.0, 0.2239], ["Ga", 0.6667, 0.3333, 0.2239], ["Ga", 0.8333, 0.6667, 0.2239], ["Ga", 0.8333, 0.1667, 0.2239], ["N", 0.1667, 0.6667, 0.2377], ["N", 0.3333, 1.0, 0.2377], ["N", 0.1667, 0.1667, 0.2377], ["N", 0.3333, 0.5, 0.2377], ["N", 0.5, 0.8333, 0.2377], ["N", 0.5, 0.3333, 0.2377], ["N", 0.6667, 0.6667, 0.2377], ["N", 0.8333, 1.0, 0.2377], ["N", 0.6667, 0.1667, 0.2377], ["N", 0.8333, 0.5, 0.2377], ["N", 0.0, 0.8333, 0.2377], ["N", 1.0, 0.3333, 0.2377], ["H", 0.3333, 1.0, 0.2597], ["H", 0.1667, 0.1667, 0.2597], ["H", 0.3333, 0.5, 0.2597], ["H", 0.5, 0.8333, 0.2597], ["H", 0.6667, 0.6667, 0.2597], ["H", 0.6667, 0.1667, 0.2597], ["H", 0.8333, 0.5, 0.2597], ["H", 0.0, 0.8333, 0.2597], ["H", 1.0, 0.3333, 0.2597], ["O", 0.8241, 0.7298, 0.6421], ["N", 0.007, 0.5157, 0.6471], ["O", 0.9765, 0.8453, 0.7573], ["O", 0.7398, 0.6866, 0.704], ["O", 0.6465, 0.9057, 0.8496], ["N", 0.0144, 0.5997, 0.9117], ["Ta", 0.6126, 0.7726, 0.7129], ["Ta", 0.3164, 0.4832, 0.9401], ["O", 0.5992, 0.6434, 0.7495], ["Ta", 0.042, 0.721, 0.7717], ["O", 0.0507, 0.9729, 0.6968], ["N", 0.8255, 0.6619, 0.9545], ["Ta", 0.034, 0.3231, 0.8556], ["O", 0.4274, 0.976, 0.8138], ["N", 0.6641, 0.8268, 0.9608], ["N", 0.5781, 0.1198, 0.8714], ["O", 0.1066, 0.5708, 0.7676], ["Ta", 0.829, 0.511, 0.935], ["O", 0.088, 0.3974, 0.8164], ["Ta", 0.0071, 0.3707, 0.7473], ["O", 0.1919, 0.398, 0.764], ["O", 0.2337, 0.8473, 0.7591], ["O", 0.9568, 0.1905, 0.7392], ["Al", 0.2022, 0.5229, 0.7925], ["O", 0.9, 0.1376, 0.838], ["Ta", 0.8023, 0.9567, 0.8232], ["O", 0.1865, 0.827, 0.9634], ["O", 0.3854, 0.414, 0.9088], ["O", 0.2665, 0.7164, 0.6813], ["O", 0.9961, 0.5259, 0.9633], ["Ta", 0.3216, 0.9969, 0.7862], ["O", 0.8431, 0.9777, 0.9107], ["O", 0.7912, 0.9214, 0.7265], ["O", 0.3409, 0.1172, 0.6991], ["O", 0.365, 0.1146, 0.9066], ["O", 0.8602, 0.3504, 0.8609], ["O", 0.5422, 0.5829, 0.8562], ["O", 0.0324, 0.0192, 0.6463], ["O", 0.2916, 0.6238, 0.9656], ["O", 0.6441, 0.398, 0.7152], ["Ta", 0.9779, 0.1432, 0.9277], ["Ta", 0.5791, 0.5398, 0.8195], ["O", 0.671, 0.2563, 0.8189], ["O", 0.7119, 0.3609, 0.9592], ["O", 0.9113, 0.8868, 0.8376], ["O", 0.3696, 0.667, 0.7965], ["O", 0.4834, 0.0182, 0.9586], ["Al", 0.0693, 0.8893, 0.8395], ["O", 0.5107, 0.8064, 0.7414], ["O", 0.1446, 0.1484, 0.9111], ["O", 0.6564, 0.4591, 0.7769], ["O", 0.4906, 0.4708, 0.6421], ["O", 0.1534, 0.1374, 0.7486], ["Ta", 0.7754, 0.4153, 0.797], ["Ta", 0.7129, 0.5665, 0.7351], ["O", 0.8447, 0.3402, 0.7679], ["Ta", 0.1572, 0.686, 0.8801], ["Ta", 0.6789, 0.3132, 0.8627], ["O", 0.2891, 0.1145, 0.9626], ["Ta", 0.2958, 0.2924, 0.7693], ["O", 0.6086, 0.1481, 0.7018], ["O", 0.1867, 0.2883, 0.8608], ["O", 0.5872, 0.8744, 0.6831], ["O", 0.4043, 0.6685, 0.6411], ["O", 0.7076, 0.484, 0.8335], ["O", 0.0215, 0.441, 0.7103], ["Ta", 0.6395, 0.1285, 0.6615], ["O", 0.4684, 0.5163, 0.9621], ["O", 0.4632, 0.1059, 0.7564], ["O", 0.1337, 0.5255, 0.8633], ["O", 0.1204, 0.8345, 0.6451], ["O", 0.6436, 0.9378, 0.7942], ["N", 0.7051, 0.4449, 0.8987], ["O", 0.2535, 0.3091, 0.6864], ["O", 0.4231, 0.3272, 0.7414], ["N", 0.6701, 0.719, 0.8043], ["O", 0.1686, 0.3304, 0.9581], ["Ta", 0.3311, 0.0044, 0.9392], ["O", 0.4062, 0.4323, 0.7991], ["O", 0.3519, 0.8112, 0.8652], ["O", 0.0649, 0.7504, 0.858], ["O", 0.2535, 0.5848, 0.9155], ["O", 0.3039, 0.1554, 0.7937], ["Ta", 0.9559, 0.0048, 0.7492], ["O", 0.1958, 0.3991, 0.6406], ["Ta", 0.2027, 0.1296, 0.675], ["Ta", 0.5672, 0.5045, 0.891], ["O", 0.4713, 0.3176, 0.8658], ["O", 0.9058, 0.0166, 0.786], ["O", 0.2578, 0.8281, 0.9145], ["O", 0.7981, 0.1391, 0.6446], ["O", 0.9683, 0.9796, 0.9573], ["Ta", 0.4973, 0.2058, 0.7223], ["O", 0.992, 0.2672, 0.8981], ["O", 0.8908, 0.5972, 0.7454], ["O", 0.3106, 0.1609, 0.6428], ["O", 0.8836, 0.1779, 0.9582], ["N", 0.4807, 0.9742, 0.6443], ["Ta", 0.1603, 0.6612, 0.9414], ["O", 0.4546, 0.6012, 0.6953], ["O", 0.9804, 0.6893, 0.6919], ["O", 0.2008, 0.0429, 0.8555], ["O", 0.9387, 0.5981, 0.8028], ["Al", 0.428, 0.81, 0.6639], ["Ta", 0.3602, 0.4853, 0.6632], ["Ta", 0.5471, 0.7597, 0.7798], ["O", 0.1318, 0.8728, 0.8043], ["Ta", 0.7891, 0.8197, 0.9381], ["O", 0.6593, 0.6761, 0.9093], ["Ta", 0.0734, 0.5901, 0.6818], ["Ta", 0.9747, 0.8229, 0.6672], ["O", 0.6427, 0.2792, 0.6436], ["Ta", 0.5098, 0.9587, 0.8497], ["Ta", 0.2749, 0.1934, 0.8804]]}, "structure_after_r2scan": {"lattice_angstrom": [[9.567, 5.524, 0.0], [-9.567, 5.524, 0.0], [0.0, 0.0, 46.402]], "sites_fractional": [["Ga", 0.0006, 0.5016, 0.6087], ["Ga", 0.1644, 0.8335, 0.6051], ["Ga", 0.0081, 0.0059, 0.6057], ["Ga", 0.1671, 0.3392, 0.6039], ["Ga", 0.3368, 0.6643, 0.6037], ["Ga", 0.3326, 0.1676, 0.6038], ["Ga", 0.4991, 0.4961, 0.6034], ["Ga", 0.6675, 0.8337, 0.5985], ["Ga", 0.4943, 0.9968, 0.6045], ["Ga", 0.6657, 0.3287, 0.606], ["Ga", 0.8334, 0.6727, 0.6052], ["Ga", 0.8313, 0.165, 0.6056], ["N", 0.1698, 0.6683, 0.5922], ["N", 0.3295, 0.9992, 0.5908], ["N", 0.1679, 0.1723, 0.5904], ["N", 0.3367, 0.501, 0.5892], ["N", 0.5009, 0.8337, 0.5898], ["N", 0.5024, 0.3319, 0.5909], ["N", 0.6645, 0.665, 0.5905], ["N", 0.8375, 0.0004, 0.5917], ["N", 0.6648, 0.1631, 0.5904], ["N", 0.8315, 0.502, 0.5932], ["N", 0.0008, 0.8362, 0.5904], ["N", 0.996, 0.3336, 0.5919], ["Ga", 0.1664, 0.6667, 0.5496], ["Ga", 0.3324, 0.9996, 0.5488], ["Ga", 0.1669, 0.1677, 0.5487], ["Ga", 0.3336, 0.5, 0.548], ["Ga", 0.4988, 0.8336, 0.5478], ["Ga", 0.5008, 0.3326, 0.5488], ["Ga", 0.6665, 0.665, 0.548], ["Ga", 0.8359, 0.0021, 0.5485], ["Ga", 0.6665, 0.1665, 0.5489], ["Ga", 0.8333, 0.4999, 0.5501], ["Ga", 0.0005, 0.834, 0.5488], ["Ga", 0.9993, 0.334, 0.5495], ["N", 0.0, 0.5, 0.5349], ["N", 0.1667, 0.8333, 0.5349], ["N", 0.0, 0.0, 0.5349], ["N", 0.1667, 0.3333, 0.5349], ["N", 0.3333, 0.6667, 0.5349], ["N", 0.3333, 0.1667, 0.5349], ["N", 0.5, 0.5, 0.5349], ["N", 0.6667, 0.8333, 0.5349], ["N", 0.5, 0.0, 0.5349], ["N", 0.6667, 0.3333, 0.5349], ["N", 0.8333, 0.6667, 0.5349], ["N", 0.8333, 0.1667, 0.5349], ["Ga", 0.0, 0.5, 0.4927], ["Ga", 0.1667, 0.8333, 0.4927], ["Ga", 0.0, 0.0, 0.4927], ["Ga", 0.1667, 0.3333, 0.4927], ["Ga", 0.3333, 0.6667, 0.4927], ["Ga", 0.3333, 0.1667, 0.4927], ["Ga", 0.5, 0.5, 0.4927], ["Ga", 0.6667, 0.8333, 0.4927], ["Ga", 0.5, 0.0, 0.4927], ["Ga", 0.6667, 0.3333, 0.4927], ["Ga", 0.8333, 0.6667, 0.4927], ["Ga", 0.8333, 0.1667, 0.4927], ["N", 0.1667, 0.6667, 0.4789], ["N", 0.3333, 1.0, 0.4789], ["N", 0.1667, 0.1667, 0.4789], ["N", 0.3333, 0.5, 0.4789], ["N", 0.5, 0.8333, 0.4789], ["N", 0.5, 0.3333, 0.4789], ["N", 0.6667, 0.6667, 0.4789], ["N", 0.8333, 1.0, 0.4789], ["N", 0.6667, 0.1667, 0.4789], ["N", 0.8333, 0.5, 0.4789], ["N", 0.0, 0.8333, 0.4789], ["N", 1.0, 0.3333, 0.4789], ["Ga", 0.1667, 0.6667, 0.4368], ["Ga", 0.3333, 1.0, 0.4368], ["Ga", 0.1667, 0.1667, 0.4368], ["Ga", 0.3333, 0.5, 0.4368], ["Ga", 0.5, 0.8333, 0.4368], ["Ga", 0.5, 0.3333, 0.4368], ["Ga", 0.6667, 0.6667, 0.4368], ["Ga", 0.8333, 1.0, 0.4368], ["Ga", 0.6667, 0.1667, 0.4368], ["Ga", 0.8333, 0.5, 0.4368], ["Ga", 0.0, 0.8333, 0.4368], ["Ga", 1.0, 0.3333, 0.4368], ["N", 0.0, 0.5, 0.423], ["N", 0.1667, 0.8333, 0.423], ["N", 0.0, 0.0, 0.423], ["N", 0.1667, 0.3333, 0.423], ["N", 0.3333, 0.6667, 0.423], ["N", 0.3333, 0.1667, 0.423], ["N", 0.5, 0.5, 0.423], ["N", 0.6667, 0.8333, 0.423], ["N", 0.5, 0.0, 0.423], ["N", 0.6667, 0.3333, 0.423], ["N", 0.8333, 0.6667, 0.423], ["N", 0.8333, 0.1667, 0.423], ["Ga", 0.0, 0.5, 0.3808], ["Ga", 0.1667, 0.8333, 0.3808], ["Ga", 0.0, 0.0, 0.3808], ["Ga", 0.1667, 0.3333, 0.3808], ["Ga", 0.3333, 0.6667, 0.3808], ["Ga", 0.3333, 0.1667, 0.3808], ["Ga", 0.5, 0.5, 0.3808], ["Ga", 0.6667, 0.8333, 0.3808], ["Ga", 0.5, 0.0, 0.3808], ["Ga", 0.6667, 0.3333, 0.3808], ["Ga", 0.8333, 0.6667, 0.3808], ["Ga", 0.8333, 0.1667, 0.3808], ["N", 0.1667, 0.6667, 0.367], ["N", 0.3333, 1.0, 0.367], ["N", 0.1667, 0.1667, 0.367], ["N", 0.3333, 0.5, 0.367], ["N", 0.5, 0.8333, 0.367], ["N", 0.5, 0.3333, 0.367], ["N", 0.6667, 0.6667, 0.367], ["N", 0.8333, 1.0, 0.367], ["N", 0.6667, 0.1667, 0.367], ["N", 0.8333, 0.5, 0.367], ["N", 0.0, 0.8333, 0.367], ["N", 1.0, 0.3333, 0.367], ["H", 0.3333, 1.0, 0.345], ["H", 0.1667, 0.1667, 0.345], ["H", 0.3333, 0.5, 0.345], ["H", 0.5, 0.8333, 0.345], ["H", 0.6667, 0.6667, 0.345], ["H", 0.6667, 0.1667, 0.345], ["H", 0.8333, 0.5, 0.345], ["H", 0.0, 0.8333, 0.345], ["H", 1.0, 0.3333, 0.345], ["Ga", 0.9982, 0.5008, 0.0027], ["Ga", 0.1683, 0.8347, 0.003], ["Ga", 0.9959, 0.9963, 0.9973], ["Ga", 0.1653, 0.3314, 0.0001], ["Ga", 0.3325, 0.6632, 0.0043], ["Ga", 0.3299, 0.1627, 0.0008], ["Ga", 0.5013, 0.5021, 0.0012], ["Ga", 0.6655, 0.8325, 0.9998], ["Ga", 0.5017, 0.0019, 0.9992], ["Ga", 0.6731, 0.3347, 0.9979], ["Ga", 0.832, 0.6651, 0.9971], ["Ga", 0.8389, 0.1654, 0.9966], ["N", 0.1661, 0.6667, 0.0158], ["N", 0.3366, 0.0006, 0.0151], ["N", 0.1622, 0.1637, 0.013], ["N", 0.3314, 0.4944, 0.0155], ["N", 0.4991, 0.8346, 0.0137], ["N", 0.502, 0.3316, 0.0119], ["N", 0.6686, 0.6658, 0.014], ["N", 0.834, 0.0004, 0.0135], ["N", 0.6721, 0.1673, 0.0118], ["N", 0.8319, 0.5019, 0.0142], ["N", 0.9983, 0.8323, 0.0128], ["N", 0.0007, 0.3337, 0.0133], ["Ga", 0.1662, 0.6667, 0.0571], ["Ga", 0.3345, 0.0002, 0.0565], ["Ga", 0.1651, 0.1656, 0.0554], ["Ga", 0.3328, 0.4983, 0.0568], ["Ga", 0.501, 0.8348, 0.0559], ["Ga", 0.501, 0.3331, 0.0551], ["Ga", 0.6679, 0.667, 0.0556], ["Ga", 0.8339, 0.0007, 0.0551], ["Ga", 0.6683, 0.1671, 0.0546], ["Ga", 0.8323, 0.5009, 0.0558], ["Ga", 0.9984, 0.8331, 0.0552], ["Ga", 0.9997, 0.3325, 0.0556], ["N", 0.0, 0.5, 0.0698], ["N", 0.1667, 0.8333, 0.0698], ["N", 0.0, 0.0, 0.0698], ["N", 0.1667, 0.3333, 0.0698], ["N", 0.3333, 0.6667, 0.0698], ["N", 0.3333, 0.1667, 0.0698], ["N", 0.5, 0.5, 0.0698], ["N", 0.6667, 0.8333, 0.0698], ["N", 0.5, 0.0, 0.0698], ["N", 0.6667, 0.3333, 0.0698], ["N", 0.8333, 0.6667, 0.0698], ["N", 0.8333, 0.1667, 0.0698], ["Ga", 0.0, 0.5, 0.1119], ["Ga", 0.1667, 0.8333, 0.1119], ["Ga", 0.0, 0.0, 0.1119], ["Ga", 0.1667, 0.3333, 0.1119], ["Ga", 0.3333, 0.6667, 0.1119], ["Ga", 0.3333, 0.1667, 0.1119], ["Ga", 0.5, 0.5, 0.1119], ["Ga", 0.6667, 0.8333, 0.1119], ["Ga", 0.5, 0.0, 0.1119], ["Ga", 0.6667, 0.3333, 0.1119], ["Ga", 0.8333, 0.6667, 0.1119], ["Ga", 0.8333, 0.1667, 0.1119], ["N", 0.1667, 0.6667, 0.1257], ["N", 0.3333, 1.0, 0.1257], ["N", 0.1667, 0.1667, 0.1257], ["N", 0.3333, 0.5, 0.1257], ["N", 0.5, 0.8333, 0.1257], ["N", 0.5, 0.3333, 0.1257], ["N", 0.6667, 0.6667, 0.1257], ["N", 0.8333, 1.0, 0.1257], ["N", 0.6667, 0.1667, 0.1257], ["N", 0.8333, 0.5, 0.1257], ["N", 0.0, 0.8333, 0.1257], ["N", 1.0, 0.3333, 0.1257], ["Ga", 0.1667, 0.6667, 0.1679], ["Ga", 0.3333, 1.0, 0.1679], ["Ga", 0.1667, 0.1667, 0.1679], ["Ga", 0.3333, 0.5, 0.1679], ["Ga", 0.5, 0.8333, 0.1679], ["Ga", 0.5, 0.3333, 0.1679], ["Ga", 0.6667, 0.6667, 0.1679], ["Ga", 0.8333, 1.0, 0.1679], ["Ga", 0.6667, 0.1667, 0.1679], ["Ga", 0.8333, 0.5, 0.1679], ["Ga", 0.0, 0.8333, 0.1679], ["Ga", 1.0, 0.3333, 0.1679], ["N", 0.0, 0.5, 0.1817], ["N", 0.1667, 0.8333, 0.1817], ["N", 0.0, 0.0, 0.1817], ["N", 0.1667, 0.3333, 0.1817], ["N", 0.3333, 0.6667, 0.1817], ["N", 0.3333, 0.1667, 0.1817], ["N", 0.5, 0.5, 0.1817], ["N", 0.6667, 0.8333, 0.1817], ["N", 0.5, 0.0, 0.1817], ["N", 0.6667, 0.3333, 0.1817], ["N", 0.8333, 0.6667, 0.1817], ["N", 0.8333, 0.1667, 0.1817], ["Ga", 0.0, 0.5, 0.2239], ["Ga", 0.1667, 0.8333, 0.2239], ["Ga", 0.0, 0.0, 0.2239], ["Ga", 0.1667, 0.3333, 0.2239], ["Ga", 0.3333, 0.6667, 0.2239], ["Ga", 0.3333, 0.1667, 0.2239], ["Ga", 0.5, 0.5, 0.2239], ["Ga", 0.6667, 0.8333, 0.2239], ["Ga", 0.5, 0.0, 0.2239], ["Ga", 0.6667, 0.3333, 0.2239], ["Ga", 0.8333, 0.6667, 0.2239], ["Ga", 0.8333, 0.1667, 0.2239], ["N", 0.1667, 0.6667, 0.2377], ["N", 0.3333, 1.0, 0.2377], ["N", 0.1667, 0.1667, 0.2377], ["N", 0.3333, 0.5, 0.2377], ["N", 0.5, 0.8333, 0.2377], ["N", 0.5, 0.3333, 0.2377], ["N", 0.6667, 0.6667, 0.2377], ["N", 0.8333, 1.0, 0.2377], ["N", 0.6667, 0.1667, 0.2377], ["N", 0.8333, 0.5, 0.2377], ["N", 0.0, 0.8333, 0.2377], ["N", 1.0, 0.3333, 0.2377], ["H", 0.3333, 1.0, 0.2597], ["H", 0.1667, 0.1667, 0.2597], ["H", 0.3333, 0.5, 0.2597], ["H", 0.5, 0.8333, 0.2597], ["H", 0.6667, 0.6667, 0.2597], ["H", 0.6667, 0.1667, 0.2597], ["H", 0.8333, 0.5, 0.2597], ["H", 0.0, 0.8333, 0.2597], ["H", 1.0, 0.3333, 0.2597], ["O", 0.8318, 0.7401, 0.6422], ["N", 0.0107, 0.5225, 0.6479], ["O", 0.9927, 0.8685, 0.7567], ["O", 0.7057, 0.664, 0.7064], ["O", 0.6676, 0.905, 0.8556], ["N", 0.0255, 0.6047, 0.9114], ["Ta", 0.6114, 0.7788, 0.7152], ["Ta", 0.3227, 0.4835, 0.9398], ["O", 0.5818, 0.6509, 0.7521], ["Ta", 0.0428, 0.7361, 0.7725], ["O", 0.0647, 0.9856, 0.6957], ["N", 0.8321, 0.6632, 0.9548], ["Ta", 0.0423, 0.3255, 0.8557], ["O", 0.417, 0.9871, 0.8161], ["N", 0.6679, 0.8239, 0.9604], ["N", 0.5878, 0.1159, 0.8691], ["O", 0.1017, 0.5795, 0.7679], ["Ta", 0.8374, 0.5138, 0.9347], ["O", 0.0864, 0.4014, 0.8159], ["Ta", 0.0034, 0.3805, 0.748], ["O", 0.1916, 0.4106, 0.7632], ["O", 0.2351, 0.8546, 0.7603], ["O", 0.9476, 0.1965, 0.7412], ["Al", 0.1986, 0.529, 0.7922], ["O", 0.9149, 0.1377, 0.8379], ["Ta", 0.8061, 0.9515, 0.827], ["O", 0.1923, 0.8302, 0.9631], ["O", 0.394, 0.4115, 0.9092], ["O", 0.2617, 0.7261, 0.6843], ["O", 0.0031, 0.5297, 0.9631], ["Ta", 0.3224, 0.009, 0.7869], ["O", 0.8501, 0.9776, 0.9106], ["O", 0.8028, 0.9216, 0.7226], ["O", 0.3493, 0.1293, 0.6994], ["O", 0.3735, 0.1176, 0.9068], ["O", 0.8671, 0.3477, 0.8618], ["O", 0.5341, 0.5768, 0.8564], ["O", 0.0413, 0.0271, 0.6455], ["O", 0.2958, 0.6219, 0.9656], ["O", 0.6612, 0.3928, 0.7181], ["Ta", 0.983, 0.1428, 0.9276], ["Ta", 0.576, 0.5426, 0.8194], ["O", 0.6838, 0.2727, 0.8191], ["O", 0.7219, 0.3645, 0.9593], ["O", 0.9165, 0.8807, 0.8394], ["O", 0.3643, 0.6775, 0.796], ["O", 0.4915, 0.0209, 0.9591], ["Al", 0.0778, 0.8905, 0.8408], ["O", 0.5432, 0.8492, 0.745], ["O", 0.1524, 0.1511, 0.9117], ["O", 0.6423, 0.466, 0.7812], ["O", 0.4978, 0.488, 0.6436], ["O", 0.1505, 0.1536, 0.7502], ["Ta", 0.7799, 0.4345, 0.7981], ["Ta", 0.6828, 0.5521, 0.7384], ["O", 0.8431, 0.3562, 0.7681], ["Ta", 0.1772, 0.6902, 0.88], ["Ta", 0.6855, 0.3109, 0.8627], ["O", 0.2968, 0.1154, 0.9627], ["Ta", 0.3026, 0.3088, 0.7685], ["O", 0.6097, 0.1401, 0.7025], ["O", 0.1956, 0.2935, 0.8613], ["O", 0.583, 0.8798, 0.6848], ["O", 0.3905, 0.6694, 0.6423], ["O", 0.712, 0.497, 0.8349], ["O", 0.0168, 0.4504, 0.711], ["Ta", 0.641, 0.1217, 0.6622], ["O", 0.4717, 0.515, 0.9625], ["O", 0.4697, 0.1149, 0.7575], ["O", 0.1455, 0.5263, 0.8634], ["O", 0.1315, 0.8393, 0.645], ["O", 0.6187, 0.9429, 0.8055], ["N", 0.7127, 0.4448, 0.8988], ["O", 0.2641, 0.3208, 0.6888], ["O", 0.442, 0.3496, 0.7415], ["N", 0.6628, 0.7273, 0.8065], ["O", 0.1746, 0.3317, 0.958], ["Ta", 0.3403, 0.0068, 0.9392], ["O", 0.3985, 0.4436, 0.7994], ["O", 0.3701, 0.8105, 0.864], ["O", 0.0869, 0.7566, 0.858], ["O", 0.2602, 0.5861, 0.9151], ["O", 0.3119, 0.1737, 0.7929], ["Ta", 0.9512, 0.0144, 0.7496], ["O", 0.1972, 0.3903, 0.6417], ["Ta", 0.2144, 0.1441, 0.6753], ["Ta", 0.5736, 0.5037, 0.8904], ["O", 0.4798, 0.316, 0.8659], ["O", 0.8683, 0.9948, 0.7846], ["O", 0.272, 0.8298, 0.9146], ["O", 0.7983, 0.1311, 0.6447], ["O", 0.9723, 0.9764, 0.9574], ["Ta", 0.5075, 0.2077, 0.7227], ["O", 0.9987, 0.267, 0.898], ["O", 0.8663, 0.6111, 0.7501], ["O", 0.3222, 0.1754, 0.643], ["O", 0.8892, 0.1766, 0.9584], ["N", 0.4797, 0.9729, 0.6446], ["Ta", 0.168, 0.664, 0.9414], ["O", 0.4424, 0.6136, 0.6967], ["O", 0.9755, 0.6992, 0.6926], ["O", 0.2041, 0.0467, 0.8563], ["O", 0.9447, 0.6144, 0.8043], ["Al", 0.4218, 0.8107, 0.666], ["Ta", 0.3606, 0.4935, 0.6644], ["Ta", 0.5456, 0.7779, 0.783], ["O", 0.1306, 0.8846, 0.8043], ["Ta", 0.7935, 0.8186, 0.9377], ["O", 0.6656, 0.6747, 0.9088], ["Ta", 0.0695, 0.5997, 0.6829], ["Ta", 0.9878, 0.8364, 0.666], ["O", 0.6473, 0.2752, 0.6446], ["Ta", 0.5271, 0.9553, 0.8471], ["Ta", 0.2829, 0.1966, 0.881]]}, "definitions": "The barrier for holes is the channel's valence edge less the insulator's, and that for electrons is the insulator's conduction edge less the channel's. By our own rule, the glass's valence edge passes over one filled level for every 20 anions, which in oxides usually puts it 0.2 to 0.7 eV under the highest, and with nitrogen can put it further. Its conduction edge passes over up to as many empty levels that are spread over fewer than ten atoms.", "run_times": ["r²SCAN and HSE06 on the channel's crystal (4 atoms): 11 s on 16 vCPUs (Intel Xeon).", "melt, quench and vibrations of the glass with PET-MAD, 6 runs (102 atoms): 1,990 to 2,367 s each on 4 vCPUs (AMD EPYC).", "r²SCAN relaxation of the glass in the DFT code, 6 runs (102 atoms): 331 to 698 s each on 16 vCPUs (Intel Xeon).", "levels of the glass in the DFT code, once with HSE06 and twice with dielectric-dependent PBE0, 6 runs (102 atoms): 320 to 874 s each on 16 vCPUs (Intel Xeon).", "melt and quench of the insulator on the channel with PET-MAD, 10 runs (282 atoms): 1,051 to 4,393 s each on 16 vCPUs (AMD EPYC, Intel Xeon).", "r²SCAN relaxation of the stack in the DFT code, 10 runs (372 atoms): 509 to 1,894 s each on 16 vCPUs (Intel Xeon)."]}